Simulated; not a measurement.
{"formula": "C8H24F6N2Tc", "space_group": "R-3", "property": "Bader charges", "method": {"name": "r²SCAN+rVV10, with Bader's analysis of the density", "program": "our DFT code", "known_error": "In our tests on over 100 crystals, our DFT code's and VASP's mean charges of an element differed by 0.01 e in the median, and by about 0.3 e at most, in perchlorates, where our DFT code's match a calculation with all the electrons."}, "notes": ["A Bader charge is not an oxidation state: in a salt it's usually smaller, and in an alloy it also counts how the atoms share the space.", "Our own script averages the atoms' charges, and gives any maximum of the density on a bond between two like atoms of a non-metal or metalloid to those atoms.", "The remaining notes are on the crystal's structure and ground state.", "Without a U, the gap in r²SCAN+rVV10 of a compound with moments on an open d shell can be several times too narrow.", "r²SCAN+rVV10 can choose the wrong magnetic order, or give one to a crystal that really has none."], "caution": "The crystal's structure or ground state is in some doubt; see the notes after the results.", "structure": {"cell": {"a": 7.745, "c": 20.148}, "sites": [["N", "6c", 0, 0, 0.244], ["H", "18f", 0.0553, 0.2949, 0.7618], ["H", "18f", 0.0491, 0.8978, 0.6649], ["H", "18f", 0.026, 0.4643, 0.9047], ["H", "18f", 0.0531, 0.8535, 0.1653], ["Tc", "3a", 0, 0, 0], ["C", "6c", 0, 0, 0.3182], ["C", "18f", 0.0541, 0.8512, 0.2193], ["F", "18f", 0.0575, 0.8301, 0.0557]], "relaxed_in": "r²SCAN+rVV10", "starting_structure": "a measured one from the Crystallography Open Database"}, "values": {"mean_charges_e": {"N": -1.05, "H": 0.1, "Tc": 2.4, "C": 0.21, "F": -0.71}, "mean_basin_volumes_Å3": {"N": 7.3, "H": 5.5, "Tc": 10.4, "C": 9.5, "F": 15.2}}, "ground_state": {"method": "r²SCAN+rVV10", "program": "our DFT code", "energy_above_hull_meV_per_atom": 89, "magnetic_order": "ferromagnetic", "kind_of_order_is_decided_in_this_method": false}, "notes_on_the_results": {"notes": ["The basins leave out 7% of the cell, where the density is under 0.001 electrons per bohr³.", "The remaining notes are on the crystal's structure and ground state.", "Its volume ends 6% smaller than in the measured structure from which it began. The calculation leaves out thermal and zero-point expansion.", "The magnetic order is undecided, since the lowest states are too close to rank with confidence. The spins lie 7.7 Å or more apart and hardly couple, so they would be paramagnetic at all but the lowest temperatures."]}, "run_times": {"this_property": ["Our DFT code, r²SCAN+rVV10 single point with Bader charges (41 atoms, 128 k-points, spin-polarised): 32 s on 16 vCPUs (AMD EPYC)."]}}